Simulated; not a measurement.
{"formula": "Mn15O20Br6", "space_group": "Fm-3m", "property": "a calculation that gave no result", "of": {"calculation": "the electrons' response", "settings": {"functional": "hse06"}}, "method": {"name": "the electrons' response in HSE06, for the crystal as relaxed in r²SCAN+U (U = 1.7 eV on Mn)", "program": "dft"}, "notes": ["The remaining notes are on the crystal's structure and ground state.", "In our tests on oxides of divalent Mn or Ni, the gap in r²SCAN with a U was mostly too narrow, by up to 1.8 eV.", "r²SCAN+U can choose the wrong magnetic order, or give one to a crystal that really has none."], "caution": "The crystal's structure or ground state is in some doubt; see the notes after the results.", "structure": {"cell": {"a": 13.07}, "sites": [["Mn", "4a", 0, 0, 0], ["Mn", "8c", 0.25, 0.25, 0.25], ["Mn", "48h", 0, 0.1756, 0.1756], ["O", "32f", 0.1002, 0.1002, 0.1002], ["O", "48g", 0.1003, 0.25, 0.25], ["Br", "24e", 0.3019, 0, 0]], "relaxed_in": "r²SCAN+U (U = 1.7 eV on Mn)", "starting_structure": "a calculated one from the Materials Project"}, "ground_state": {"method": "r²SCAN+U", "program": "dft", "energy_above_hull_meV_per_atom": 0, "magnetic_order": "antiferromagnetic"}, "notes_on_the_results": {"notes": ["It was stopped before it finished.", "The remaining notes are on the crystal's structure and ground state.", "In its magnetic order, a distortion shifts atoms by up to 0.01 Å, which is averaged out in the structure that is given."]}, "run_times": {"this_calculation": ["HSE06 single point, unfinished (82 atoms, 8 k-points, spin-polarised): 5.0 h on 16 vCPUs (Intel Xeon)."]}}